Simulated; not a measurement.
{"formula": "Zr2Au6Zn", "space_group": "C2/m", "property": "Bader charges", "method": {"name": "r²SCAN, with Bader's analysis of the density", "program": "our DFT code", "known_error": "In our tests on over 100 crystals, our DFT code's and VASP's mean charges of an element differed by 0.01 e in the median, and by about 0.3 e at most, in perchlorates, where our DFT code's match a calculation with all the electrons."}, "notes": ["Sites are numbered by element in the order of the structure's list, and are given only where an element's atoms differ by 0.05 e or more.", "A Bader charge is not an oxidation state: in a salt it's usually smaller, and in an alloy it also counts how the atoms share the space.", "Our own script averages the atoms' charges, and gives any maximum of the density on a bond between two like atoms of a non-metal or metalloid to those atoms.", "Electrons between the atoms, as in an electride, count as an atom's unless the density has a maximum there.", "The values leave out spin–orbit coupling."], "structure": {"cell": {"a": 4.976, "b": 15.193, "c": 4.964, "beta": 119.37}, "sites": [["Zr", "4g", 0, 0.1618, 0], ["Au", "4i", 0.3332, 0, 0.1734], ["Au", "8j", 0.1672, 0.3339, 0.3314], ["Zn", "2c", 0, 0, 0.5]], "relaxed_in": "r²SCAN", "starting_structure": "a calculated one from the Alexandria database"}, "values": {"mean_charges_e": {"Zr": 1.84, "Au": -0.71, "Zn": 0.59}, "charges_of_unlike_sites_e": {"Au1": -0.54, "Au2": -0.8}, "mean_basin_volumes_Å3": {"Zr": 13.0, "Au": 20.8, "Zn": 12.7}}, "ground_state": {"method": "r²SCAN", "program": "our DFT code", "energy_above_hull_meV_per_atom": 33, "magnetic_order": "none"}, "run_times": {"this_property": ["Our DFT code, r²SCAN single point with Bader charges (9 atoms, 600 k-points): 23 s on 16 vCPUs (AMD EPYC)."]}}